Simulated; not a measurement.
{"formula": "BiMnSe3", "space_group": "P2_1/m", "property": "relaxed structure and formation energy", "method": {"name": "r²SCAN+rVV10", "program": "dft", "known_error": "On compounds with a large volume per atom in our tests, it missed measured formation enthalpies by 0.06 eV per atom and volumes by 1.7% on average. Its competing phases and elements may have used any of our builds. Put on one zero, their energies agreed within 0.13 meV per atom in nine of ten, but about one magnetic run in fifty ended in another state."}, "notes": ["A learned potential took the relaxation's first steps, and DFT finished it. No distortion of lower symmetry was looked for, except any that an order of spins or orbitals brings, so the crystal may be unstable against one.", "The values with spin–orbit coupling rest on a further run, with no atom moved and the spins started along c. All the others leave it out. In our tests on four compounds of Pb, formation energies lay 0.12 eV per atom below measured enthalpies on average without the coupling, and 0.03 below with it.", "The hull is built from a list of measured and predicted phases of these elements, in the same method. Most of those were relaxed by a learned potential and then loosely by DFT, which in a few left the potential's cell as it was.", "In our tests the cohesive energies of 22 transition metals missed by 0.4 eV per atom on average, and a compound carries its elements' errors in proportion.", "Without spin–orbit coupling, which lowers free atoms of Tl, Pb, Bi and Po, the cohesive energy is too high.", "The states at the Fermi level are averaged over about 0.1 eV.", "A label such as Se1 counts that element's sites, in the structure's order.", "Without a U, r²SCAN+rVV10 can turn an insulating sulfide or selenide with moments into a metal, as r²SCAN did GaV₄S₈ in our tests, though most such metals had no gap in HSE06 either.", "r²SCAN+rVV10 can give a metal moments that are too large, or that the real one lacks, and can choose the wrong order."], "caution": "Some of these results are doubtful; see the notes after them.", "values": {"formation_energy_eV_per_atom": -0.549, "energy_above_hull_meV_per_atom": 62, "cohesive_energy_eV_per_atom": 3.37, "band_gap_eV": 0.0, "states_at_fermi_level_per_eV_per_atom": 0.34, "unenhanced_sommerfeld_coefficient_mJ_per_K2_per_mol_of_atoms": 0.79, "density_g_per_cm3": 6.58, "volume_Å3_per_atom": 25.26, "magnetic_order": "ferromagnetic", "kind_of_order_is_decided_in_this_method": true, "net_moment_μB_per_formula_unit": 4.0, "formation_energy_with_spin_orbit_eV_per_atom": -0.501, "band_gap_with_spin_orbit_eV": 0.0, "states_at_fermi_level_with_spin_orbit_per_eV_per_atom": 0.32, "dimensions_of_bonding": 3, "is_polar": false, "nearest_neighbours_Å": {"Mn–Se": 2.52, "Bi–Se": 2.82}, "neighbours": {"Bi": "6 Se at 2.82 to 3.11 Å [BiSe₆ octahedron, uneven bonds, angles 74 to 104°]", "Mn": "6 Se at 2.52 to 2.72 Å [MnSe₆ octahedron, angles 83 to 99°]", "Se1": "3 Mn (1 at 2.52 and 2 at 2.58 Å) and 1 Bi at 3.11 Å", "Se2": "3 Bi (1 at 2.82 and 2 at 2.83 Å)", "Se3": "3 Mn (1 at 2.54 and 2 at 2.72 Å) and 2 Bi at 3.08 Å"}, "shortest_distances_of_other_pairs_Å": {"Mn–Mn": 3.58, "Bi–Mn": 3.7, "Bi–Bi": 3.92}, "lowest_mixture_of_other_formulas": [{"formula": "Bi2Se3", "space_group": "R-3m", "share_of_atoms": 0.5, "formation_energy_eV_per_atom": -0.439, "structure_is_from": "the Materials Project"}, {"formula": "MnSe2", "space_group": "P-3m1", "share_of_atoms": 0.3, "formation_energy_eV_per_atom": -0.685, "structure_is_by_analogy": true}, {"formula": "MnSe", "space_group": "P6_3/mmc", "share_of_atoms": 0.2, "formation_energy_eV_per_atom": -0.93, "structure_is_from": "the Materials Project"}], "energy_above_that_mixture_meV_per_atom": 62}, "structure": {"cell": {"a": 6.379, "b": 3.922, "c": 10.142, "beta": 95.36}, "sites": [["Bi", "2e", 0.1635, 0.25, 0.1473], ["Mn", "2e", 0.2679, 0.25, 0.5122], ["Se", "2e", 0.553, 0.25, 0.356], ["Se", "2e", 0.7396, 0.25, 0.0385], ["Se", "2e", 0.9379, 0.25, 0.6337]], "relaxed_in": "r²SCAN+rVV10", "before_relaxation": {"source": "a calculated one from the Alexandria database", "space_group": "P2_1/m", "cell": {"a": 6.472, "b": 3.946, "c": 10.455, "beta": 98.12}, "sites": [["Bi", "2e", 0.1477, 0.25, 0.1541], ["Mn", "2e", 0.2693, 0.25, 0.5115], ["Se", "2e", 0.5438, 0.25, 0.3592], ["Se", "2e", 0.7304, 0.25, 0.0146], ["Se", "2e", 0.9433, 0.25, 0.6255]]}}, "notes_on_the_results": {"notes": ["In a separate calculation of its elastic constants at 0 K, a strain lowered the structure's energy, so it came out mechanically unstable. These values are for it undistorted.", "Through its 6 Se, Bi shares a face with 1 Mn, edges with 4 Bi, and corners with 6 Mn. Through its 6 Se, Mn shares a face with 1 Bi, edges with 6 Mn, and corners with 6 Bi.", "The formation energy is relative to rhombohedral Bi, antiferromagnetic δ-Mn (lower in r²SCAN+rVV10 than its usual form) and trigonal Se.", "The MnSe₂ in the mixture lies 50 meV per atom below a measured form, which is in space group Pa-3 (COD 1010097).", "Another structure of this formula, one built by analogy with a form of MnPSe₃, in space group R-3, lies 94 meV per atom above the crystal."]}, "run_times": {"relaxation_and_ground_state": ["The learned potential PET-OMat, first guess at the structure, which DFT may not use (10 atoms): 13 s on 4 vCPUs (AMD EPYC).", "r²SCAN+rVV10 single point (10 atoms, 36 k-points, spin-polarised): 18 s on 4 vCPUs (AMD EPYC).", "r²SCAN+rVV10 single point, 21 runs (spin-polarised): from 13 s (10 atoms, 192 k-points, light settings) to 69 s (40 atoms, 98 k-points) on 16 vCPUs, summing to 8.3 min.", "r²SCAN+rVV10 relaxation (10 atoms, 150 k-points, spin-polarised, 9 steps): 35 s on 16 vCPUs (AMD EPYC).", "r²SCAN+rVV10 single point with band energies, 4 runs (10 atoms, 392 k-points, spin-polarised): from 27 s (bands at 15 k-points) to 55 s (bands at 250 k-points) on 16 vCPUs (AMD EPYC), summing to 2.5 min.", "r²SCAN+rVV10 single point with density of states (10 atoms, 72 k-points, 576-point k-mesh for the density of states, spin-polarised): 20 s on 16 vCPUs (AMD EPYC).", "r²SCAN+rVV10+SOC single point with density of states (10 atoms, 72 k-points, 576-point k-mesh for the density of states): 4.4 min on 16 vCPUs (AMD EPYC).", "Together these used 4.4 vCPU-hours."]}}